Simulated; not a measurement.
{"series": "Core levels after adsorption of MeOH on β-Ga₂O₃(010)", "what_changes": "how the surface is ended", "about": "These values are gathered from the members' own records, and the series may have further members that aren't given here. A pair of members is compared in the methods that have both. The methods disagree on it if two put it in opposite orders, each by more than any stated margin, and it's otherwise too close to tell if one is within that margin. Signs are counted likewise. A percentage is null where the mean size is within the margin. Agreement between methods doesn't show that they're right.", "quantities": [{"quantity": "O 1s binding energy from the clean face's vacuum level, in eV", "methods_and_checks": ["Plane-wave PAW DFT in VASP 6.6.1, as the difference of total energies with and without a core hole, corrected on a surface for the hole's periodic images. Each functional takes the same structure, which r²SCAN+rVV10 in our DFT code relaxed, mostly from a learned potential's proposal. Each element's binding energies are tied to one measured line, so the functionals' agreement on their size shows little, and it's their changes between members that test them. The runs have a frozen core, and on our test molecules r²SCAN's 2p shifts of Al, Si, P and S were on average 6 to 7% larger than all-electron PySCF's, by up to 0.6 eV, and some metals' were off by as large a share or more. A small shift whose initial- and final-state parts nearly cancel can be off by a larger one. A member with unlike atoms of an element gives the sort that its note names. Unless the quantity names an element, that atom can be of another element from one member to the next, as the one that binds comes first. Outside metals each face has its own zero, its vacuum level, so a change of binding energy between faces includes that of their potentials, and spectra wouldn't show it as it stands. Members can differ in their site and coverage, and their own records have the known errors."], "members": [{"member": "bare β-Ga₂O₃(010)", "note": "1s of O in MeOH, bonded to H and C, and to Ga of the surface; its sort is unchecked against measurements", "r²SCAN": 539.0, "HSE06": 539.01, "PBEsol": 539.02}, {"member": "hydroxylated β-Ga₂O₃(010), with 5.8 terminal OH and 5.8 bridging OH per nm²", "note": "1s of O in MeOH, bonded to H and C, and to Ga of the surface; its sort is unchecked against measurements", "r²SCAN": 538.7, "HSE06": 538.72, "PBEsol": 538.62}], "agreement": {"margin": 0.1, "all methods": {"on_each_member's_sign": {"agree": 2, "disagree": 0}, "on_each_pair's_order": {"agree": 1, "disagree": 0}}, "HSE06 against r²SCAN": {"on_each_member's_sign": {"agree": 2, "disagree": 0}, "on_each_pair's_order": {"agree": 1, "disagree": 0}, "mean_difference": 0.015, "mean_absolute_difference_as_percent_of_the_mean_size": 0.0, "mean_absolute_difference_in_changes_between_members_as_percent_of_their_mean_size": 3.3}, "PBEsol against r²SCAN": {"on_each_member's_sign": {"agree": 2, "disagree": 0}, "on_each_pair's_order": {"agree": 1, "disagree": 0}, "mean_difference": -0.03, "mean_absolute_difference_as_percent_of_the_mean_size": 0.0, "mean_absolute_difference_in_changes_between_members_as_percent_of_their_mean_size": 33.3}}}, {"quantity": "shift from free MeOH's O bonded to H and C, in eV", "methods_and_checks": ["Plane-wave PAW DFT in VASP 6.6.1, as the difference of total energies with and without a core hole, corrected on a surface for the hole's periodic images. Each functional takes the same structure, which r²SCAN+rVV10 in our DFT code relaxed, mostly from a learned potential's proposal. Each element's binding energies are tied to one measured line, so the functionals' agreement on their size shows little, and it's their changes between members that test them. The runs have a frozen core, and on our test molecules r²SCAN's 2p shifts of Al, Si, P and S were on average 6 to 7% larger than all-electron PySCF's, by up to 0.6 eV, and some metals' were off by as large a share or more. A small shift whose initial- and final-state parts nearly cancel can be off by a larger one. A member with unlike atoms of an element gives the sort that its note names. Unless the quantity names an element, that atom can be of another element from one member to the next, as the one that binds comes first. Outside metals each face has its own zero, its vacuum level, so a change of binding energy between faces includes that of their potentials, and spectra wouldn't show it as it stands. Members can differ in their site and coverage, and their own records have the known errors."], "members": [{"member": "bare β-Ga₂O₃(010)", "note": "1s of O in MeOH, bonded to H and C, and to Ga of the surface; counted from free MeOH's O bonded to H and C; its sort is unchecked against measurements", "r²SCAN": -0.1, "HSE06": -0.09, "PBEsol": -0.16}, {"member": "hydroxylated β-Ga₂O₃(010), with 5.8 terminal OH and 5.8 bridging OH per nm²", "note": "1s of O in MeOH, bonded to H and C, and to Ga of the surface; counted from free MeOH's O bonded to H and C; its sort is unchecked against measurements", "r²SCAN": -0.41, "HSE06": -0.38, "PBEsol": -0.56}], "agreement": {"margin": 0.1, "all methods": {"on_each_member's_sign": {"agree": 1, "disagree": 0, "too_close_to_tell": 1}, "on_each_pair's_order": {"agree": 1, "disagree": 0}}, "HSE06 against r²SCAN": {"on_each_member's_sign": {"agree": 1, "disagree": 0, "too_close_to_tell": 1}, "on_each_pair's_order": {"agree": 1, "disagree": 0}, "mean_difference": 0.02, "mean_absolute_difference_as_percent_of_the_mean_size": 7.8, "mean_absolute_difference_in_changes_between_members_as_percent_of_their_mean_size": 6.5}, "PBEsol against r²SCAN": {"on_each_member's_sign": {"agree": 1, "disagree": 0, "too_close_to_tell": 1}, "on_each_pair's_order": {"agree": 1, "disagree": 0}, "mean_difference": -0.105, "mean_absolute_difference_as_percent_of_the_mean_size": 41.2, "mean_absolute_difference_in_changes_between_members_as_percent_of_their_mean_size": 29.0}}}, {"quantity": "C 1s binding energy from the clean face's vacuum level, in eV", "methods_and_checks": ["Plane-wave PAW DFT in VASP 6.6.1, as the difference of total energies with and without a core hole, corrected on a surface for the hole's periodic images. Each functional takes the same structure, which r²SCAN+rVV10 in our DFT code relaxed, mostly from a learned potential's proposal. Each element's binding energies are tied to one measured line, so the functionals' agreement on their size shows little, and it's their changes between members that test them. The runs have a frozen core, and on our test molecules r²SCAN's 2p shifts of Al, Si, P and S were on average 6 to 7% larger than all-electron PySCF's, by up to 0.6 eV, and some metals' were off by as large a share or more. A small shift whose initial- and final-state parts nearly cancel can be off by a larger one. A member with unlike atoms of an element gives the sort that its note names. Unless the quantity names an element, that atom can be of another element from one member to the next, as the one that binds comes first. Outside metals each face has its own zero, its vacuum level, so a change of binding energy between faces includes that of their potentials, and spectra wouldn't show it as it stands. Members can differ in their site and coverage, and their own records have the known errors."], "members": [{"member": "bare β-Ga₂O₃(010)", "note": "1s of C in MeOH, bonded to 3 H and O; its sort is unchecked against measurements", "r²SCAN": 292.62, "HSE06": 292.68, "PBEsol": 292.51}, {"member": "hydroxylated β-Ga₂O₃(010), with 5.8 terminal OH and 5.8 bridging OH per nm²", "note": "1s of C in MeOH, bonded to 3 H and O; its sort is unchecked against measurements", "r²SCAN": 291.93, "HSE06": 292.0, "PBEsol": 291.78}], "agreement": {"margin": 0.1, "all methods": {"on_each_member's_sign": {"agree": 2, "disagree": 0}, "on_each_pair's_order": {"agree": 1, "disagree": 0}}, "HSE06 against r²SCAN": {"on_each_member's_sign": {"agree": 2, "disagree": 0}, "on_each_pair's_order": {"agree": 1, "disagree": 0}, "mean_difference": 0.065, "mean_absolute_difference_as_percent_of_the_mean_size": 0.0, "mean_absolute_difference_in_changes_between_members_as_percent_of_their_mean_size": 1.4}, "PBEsol against r²SCAN": {"on_each_member's_sign": {"agree": 2, "disagree": 0}, "on_each_pair's_order": {"agree": 1, "disagree": 0}, "mean_difference": -0.13, "mean_absolute_difference_as_percent_of_the_mean_size": 0.0, "mean_absolute_difference_in_changes_between_members_as_percent_of_their_mean_size": 5.8}}}, {"quantity": "shift from free MeOH's C bonded to 3 H and O, in eV", "methods_and_checks": ["Plane-wave PAW DFT in VASP 6.6.1, as the difference of total energies with and without a core hole, corrected on a surface for the hole's periodic images. Each functional takes the same structure, which r²SCAN+rVV10 in our DFT code relaxed, mostly from a learned potential's proposal. Each element's binding energies are tied to one measured line, so the functionals' agreement on their size shows little, and it's their changes between members that test them. The runs have a frozen core, and on our test molecules r²SCAN's 2p shifts of Al, Si, P and S were on average 6 to 7% larger than all-electron PySCF's, by up to 0.6 eV, and some metals' were off by as large a share or more. A small shift whose initial- and final-state parts nearly cancel can be off by a larger one. A member with unlike atoms of an element gives the sort that its note names. Unless the quantity names an element, that atom can be of another element from one member to the next, as the one that binds comes first. Outside metals each face has its own zero, its vacuum level, so a change of binding energy between faces includes that of their potentials, and spectra wouldn't show it as it stands. Members can differ in their site and coverage, and their own records have the known errors."], "members": [{"member": "bare β-Ga₂O₃(010)", "note": "1s of C in MeOH, bonded to 3 H and O; counted from free MeOH's C bonded to 3 H and O; its sort is unchecked against measurements", "r²SCAN": 0.12, "HSE06": 0.16, "PBEsol": 0.03}, {"member": "hydroxylated β-Ga₂O₃(010), with 5.8 terminal OH and 5.8 bridging OH per nm²", "note": "1s of C in MeOH, bonded to 3 H and O; counted from free MeOH's C bonded to 3 H and O; its sort is unchecked against measurements", "r²SCAN": -0.57, "HSE06": -0.52, "PBEsol": -0.7}], "agreement": {"margin": 0.1, "all methods": {"on_each_member's_sign": {"agree": 1, "disagree": 0, "too_close_to_tell": 1}, "on_each_pair's_order": {"agree": 1, "disagree": 0}}, "HSE06 against r²SCAN": {"on_each_member's_sign": {"agree": 2, "disagree": 0}, "on_each_pair's_order": {"agree": 1, "disagree": 0}, "mean_difference": 0.045, "mean_absolute_difference_as_percent_of_the_mean_size": 13.0, "mean_absolute_difference_in_changes_between_members_as_percent_of_their_mean_size": 1.4}, "PBEsol against r²SCAN": {"on_each_member's_sign": {"agree": 1, "disagree": 0, "too_close_to_tell": 1}, "on_each_pair's_order": {"agree": 1, "disagree": 0}, "mean_difference": -0.11, "mean_absolute_difference_as_percent_of_the_mean_size": 31.9, "mean_absolute_difference_in_changes_between_members_as_percent_of_their_mean_size": 5.8}}}, {"quantity": "shift from the substrate's own line, of a surface atom that the species has changed, in eV", "methods_and_checks": ["Plane-wave PAW DFT in VASP 6.6.1, as the difference of total energies with and without a core hole, corrected on a surface for the hole's periodic images. Each functional takes the same structure, which r²SCAN+rVV10 in our DFT code relaxed, mostly from a learned potential's proposal. Each element's binding energies are tied to one measured line, so the functionals' agreement on their size shows little, and it's their changes between members that test them. The runs have a frozen core, and on our test molecules r²SCAN's 2p shifts of Al, Si, P and S were on average 6 to 7% larger than all-electron PySCF's, by up to 0.6 eV, and some metals' were off by as large a share or more. A small shift whose initial- and final-state parts nearly cancel can be off by a larger one. A member with unlike atoms of an element gives the sort that its note names. Unless the quantity names an element, that atom can be of another element from one member to the next, as the one that binds comes first. Outside metals each face has its own zero, its vacuum level, so a change of binding energy between faces includes that of their potentials, and spectra wouldn't show it as it stands. Members can differ in their site and coverage, and their own records have the known errors."], "members": [{"member": "bare β-Ga₂O₃(010)", "note": "2p3/2 of surface Ga bonded to 3 O, and to O of the species; its sort is unchecked against measurements", "r²SCAN": -0.16, "HSE06": -0.18, "PBEsol": -0.1}, {"member": "hydroxylated β-Ga₂O₃(010), with 5.8 terminal OH and 5.8 bridging OH per nm²", "note": "2p3/2 of surface Ga bonded to 5 O, and to O of the species; its sort is unchecked against measurements", "r²SCAN": 0.09, "HSE06": 0.09, "PBEsol": 0.1}], "agreement": {"margin": 0.1, "all methods": {"on_each_member's_sign": {"agree": 0, "disagree": 0, "too_close_to_tell": 2}, "on_each_pair's_order": {"agree": 1, "disagree": 0}}, "HSE06 against r²SCAN": {"on_each_member's_sign": {"agree": 1, "disagree": 0, "too_close_to_tell": 1}, "on_each_pair's_order": {"agree": 1, "disagree": 0}, "mean_difference": -0.01, "mean_absolute_difference_as_percent_of_the_mean_size": 8.0, "mean_absolute_difference_in_changes_between_members_as_percent_of_their_mean_size": 8.0}, "PBEsol against r²SCAN": {"on_each_member's_sign": {"agree": 0, "disagree": 0, "too_close_to_tell": 2}, "on_each_pair's_order": {"agree": 1, "disagree": 0}, "mean_difference": 0.035, "mean_absolute_difference_as_percent_of_the_mean_size": 28.0, "mean_absolute_difference_in_changes_between_members_as_percent_of_their_mean_size": 20.0}}}]}